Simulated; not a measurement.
{"formula": "La2Ge3Si", "space_group": "Imm2", "property": "orbital make-up of the electronic states", "method": {"name": "r²SCAN, with Löwdin's projections of the states", "program": "our DFT code", "known_error": "In our tests on 61 crystals, our DFT code and VASP agreed within 0.05 eV on a centre and 1 point on a share nine times in ten, but another choice of orbitals often changes a share by 10 to 60% of itself, and typically moves a centre by 0.1 eV, or by 0.3 for an early metal's d and 0.7 for a metal's p."}, "notes": ["Our DFT code projects the states on free atoms' orbitals, made orthogonal by Löwdin's method, and our own script averages over energy, so counts and shares are approximate.", "A shell's centre is the mean energy of the middle 80% of its filled states, over all its element's atoms, and its marks are the means around their 10% and 90% points. Its count includes its share of the bonds, so a formally empty shell has one too.", "Energies are from the Fermi level, and states are counted down to −12 eV, or −17 for La 5d, Ge 4s, Ge 4p and Si 3p. A shell may have gaps between its marks, so its centre is a mean and needn't be a level. Weight in a distant band can pull a mark far out, and the centre too.", "Densities of states are of both spins, and are converged to about 5%, except beside narrow peaks and in dips. Those at the Fermi level are averaged over about 0.1 eV, so beside a steep edge they take in its tail.", "The rest of the states lies in shells that aren't named, such as most elements' outer s, or in no orbital, as between the atoms. Most metals' empty p shells aren't projected on, so their neighbours' counts and shares take in part of that weight.", "The d shell of La is wide enough to take in part of the neighbours' states, so its weight in the filled states and at the Fermi level can be too high.", "The f shell of La is empty in the free atom, so its count is mixed in from other states, and its weight in the filled states and at the Fermi level depends much on the projection."], "structure": {"cell": {"a": 4.319, "b": 4.33, "c": 15.114}, "sites": [["La", "2a", 0, 0, 0], ["La", "2b", 0, 0.5, 0.2507], ["Ge", "2a", 0, 0, 0.4126], ["Ge", "2a", 0, 0, 0.5827], ["Ge", "2b", 0, 0.5, 0.673], ["Si", "2b", 0, 0.5, 0.8342]], "relaxed_in": "r²SCAN", "starting_structure": "a calculated one from the Open Quantum Materials Database"}, "values": {"filled_shells": {"La 5d": {"electrons_per_atom": 2.1, "centre_eV": -2.55, "lower_mark_eV": -8.5, "upper_mark_eV": -0.5}, "La 4f": {"electrons_per_atom": 0.2, "centre_eV": -1.54, "lower_mark_eV": -5.7, "upper_mark_eV": -0.2}, "Ge 4s": {"electrons_per_atom": 1.4, "centre_eV": -8.68, "lower_mark_eV": -11.1, "upper_mark_eV": -2.1}, "Ge 4p": {"electrons_per_atom": 2.7, "centre_eV": -3.4, "lower_mark_eV": -7.9, "upper_mark_eV": -1.1}, "Si 3p": {"electrons_per_atom": 2.7, "centre_eV": -3.56, "lower_mark_eV": -8.4, "upper_mark_eV": -1.1}}, "states_at_the_fermi_level_per_eV_per_atom": 0.43, "mean_states_per_eV_per_atom_in_ranges_from_the_fermi_level": {"−1.5 to 0 eV": 0.4, "−0.3 to 0 eV": 0.42, "0 to 0.3 eV": 0.41, "0 to 1.5 eV": 0.61}, "shares_at_the_fermi_level_percent": {"La 5d": 35, "Ge 4p": 29, "La 4f": 10, "Ge 4s": 10, "Si 3p": 9, "the rest": 7}, "states_at_the_fermi_level_per_eV_per_atom_of_its_element": {"La 5d": 0.45, "La 4f": 0.13, "Ge 4s": 0.084, "Ge 4p": 0.24, "Si 3p": 0.23}}, "ground_state": {"method": "r²SCAN", "program": "our DFT code", "energy_above_hull_meV_per_atom": 30, "magnetic_order": "none"}, "notes_on_the_results": {"notes": ["Within 1.5 eV of the Fermi level the density of states, per eV and atom and averaged over about 0.1 eV, is highest (0.79) at the upper end of that range. Within 1.5 eV of the Fermi level it is lowest (0.33) at −1.30 eV."]}, "run_times": {"this_property": ["Our DFT code, r²SCAN single point with density of states (6 atoms, 9×9×9 k-mesh, 16×16×16 k-mesh for the density of states): 47 s on 16 vCPUs (AMD EPYC)."]}}